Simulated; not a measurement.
{"formula": "Sb2Te2Se", "space_group": "R-3m", "property": "Seebeck coefficient against doping and temperature", "of": {"carriers": "electrons"}, "method": {"name": "Boltzmann equation at a constant relaxation time, on HSE06's bands with spin–orbit coupling, as our own script fitted them to its levels and r²SCAN's", "program": "The DFT code and BoltzTraP2 26.3.1", "known_error": "In our tests on five undoped semimetals at 300 K, it had the wrong sign in two, and missed the measured coefficients by 8 to 79 μV/K, while it gave another, Fe₂VAl, a false gap of about 1 eV. In our tests on 16 doped crystals with gaps under 1 eV in r²SCAN, it missed 66 measured coefficients by 20 μV/K in the median, and nine in ten by under 70. Our checks add no k-points between the lines that a note describes, so a value can occasionally be off by several times what they show, above all where many bands cross near an edge, as in a supercell. The valence and conduction bands come so close near the Fermi level that the interpolation may not follow them, which our checks wouldn't show. That can put the mean conductivities about 10% off, the first set's mean coefficients about 10% or 10 μV/K, whichever is more, and the other values perhaps further."}, "notes": ["The undoped values hang on the gap, and the coefficient above all on the assumption that electrons and holes have the same relaxation time.", "Each mass is that of one parabolic band with as many electrons and the same conductivity or Seebeck coefficient. Those are of the electrons alone, and count the undoped crystal's own among them.", "The values without an axis are for grains of all orientations side by side.", "While one sign of carrier conducts, the coefficient depends on how the relaxation time changes with energy, and not on its length. The second set of values has scattering in proportion to the density of states, which in doped crystals missed measurements by more, nearly always falling short, and sometimes had the wrong sign.", "Doping only moves the Fermi level in the static crystal's bands, which is crude at 10²¹ per cm³. Phonon drag and polarons are left out, and whether the crystal can be so doped or so heated isn't calculated.", "The remaining notes are on the crystal's structure and ground state.", "The ground state's two gaps alone don't show whether spin–orbit coupling has inverted the bands.", "Without spin–orbit coupling, a narrow gap in r²SCAN+rVV10 of a compound of Sb, Te, Hg or Tl can be too wide as well as too narrow.", "With spin–orbit coupling a gap in r²SCAN+rVV10 is usually too narrow, unless the bands are inverted, so it needn't be nearer the real one than the gap without."], "caution": "Some of these results are doubtful; see the notes after them.", "structure": {"cell": {"a": 4.199, "c": 30.501}, "sites": [["Sb", "6c", 0, 0, 0.3919], ["Te", "6c", 0, 0, 0.218], ["Se", "3a", 0, 0, 0]], "relaxed_in": "r²SCAN+rVV10", "starting_structure": "a measured one from the Crystallography Open Database"}, "values": {"net_doping_per_cm3": [1e+18, 1e+19, 1e+20, 1e+21], "seebeck_coefficient_microvolt_per_K": {"300 K": [-148, -85, -49, null], "600 K": [-115, -167, -100, null], "900 K": [-30, -170, -156, null]}, "seebeck_coefficient_with_scattering_by_density_of_states_microvolt_per_K": {"300 K": [null, 4, -7, null], "600 K": [-27, -9, -7, null], "900 K": [-21, -19, -6, null]}, "seebeck_coefficient_by_axis_microvolt_per_K": {"a": {"300 K": [-153, -87, -50, null], "600 K": [-138, -170, -98, null], "900 K": [-61, -182, -148, null]}, "c": {"300 K": [null, -62, -32, null], "600 K": [46, -125, -145, null], "900 K": [170, -53, -247, null]}}, "conductivity_over_relaxation_time_1e18_per_ohm_m_s": {"300 K": [0.37, 2.1, 12, null], "600 K": [0.5, 1.9, 11, null], "900 K": [1.4, 2.0, 11, null]}, "conductivity_over_relaxation_time_by_axis_1e18_per_ohm_m_s": {"a": {"300 K": [0.5, 2.9, 17, null], "600 K": [0.66, 2.6, 16, null], "900 K": [1.8, 2.7, 15, null]}, "c": {"300 K": [0.13, 0.47, 1.7, null], "600 K": [0.19, 0.41, 1.9, null], "900 K": [0.56, 0.54, 2.5, null]}}, "undoped_seebeck_coefficient_microvolt_per_K": {"300 K": -28, "600 K": -21, "900 K": -3}, "undoped_seebeck_coefficient_with_scattering_by_density_of_states_microvolt_per_K": {"300 K": -19, "600 K": -20, "900 K": -21}, "undoped_seebeck_coefficient_by_axis_microvolt_per_K": {"a": {"300 K": null, "600 K": -51, "900 K": -36}, "c": {"300 K": null, "600 K": 141, "900 K": 194}}, "undoped_conductivity_over_relaxation_time_1e18_per_ohm_m_s": {"300 K": null, "600 K": 0.44, "900 K": 1.3}, "undoped_conductivity_over_relaxation_time_by_axis_1e18_per_ohm_m_s": {"a": {"300 K": null, "600 K": 0.56, "900 K": 1.7}, "c": {"300 K": null, "600 K": 0.2, "900 K": 0.58}}, "undoped_carriers_of_each_sign_per_cm3": {"300 K": 1e+17, "600 K": 1e+18, "900 K": 4.8e+18}, "fermi_level_above_the_conduction_band_bottom_eV": {"300 K": [0.06, 0.18, 0.37, null], "600 K": [0.02, 0.14, 0.35, null], "900 K": [0.02, 0.09, 0.32, null]}, "conductivity_mass_in_electron_masses": {"300 K": [0.076, 0.13, 0.24, null], "600 K": [0.12, 0.15, 0.25, null], "900 K": [0.17, 0.19, 0.26, null]}, "seebeck_mass_in_electron_masses": {"300 K": [0.063, 0.14, 0.35, null], "600 K": [0.12, 0.17, 0.39, null], "900 K": [0.22, 0.25, 0.47, null]}, "highest_power_factor_over_relaxation_time_1e10_W_per_m_K2_s": {"300 K": 3.7, "600 K": 21, "900 K": 50}, "doping_at_that_power_factor_per_cm3": {"300 K": 2e+20, "600 K": 3e+20, "900 K": 4e+20}, "seebeck_coefficient_at_that_power_factor_microvolt_per_K": {"300 K": -40, "600 K": -89, "900 K": -126}, "with_a_coefficient_of_at_least_100_microvolt_per_K": {"highest_power_factor_over_relaxation_time_1e10_W_per_m_K2_s": {"300 K": 1.2, "600 K": 12}, "doping_at_that_power_factor_per_cm3": {"300 K": 5e+18, "600 K": 1e+20}, "seebeck_coefficient_at_that_power_factor_microvolt_per_K": {"300 K": -101, "600 K": -100}}, "gap_of_these_bands_eV": 0.03}, "ground_state": {"method": "r²SCAN+rVV10", "program": "dft", "energy_above_hull_meV_per_atom": 0, "magnetic_order": "none"}, "notes_on_the_results": {"notes": ["The bands are r²SCAN's, corrected by a fit to HSE06's own levels at 38 k-points. Near the edges the fit misses a point that is left out of it by about 4 meV, on average.", "The bands have a gap of 0.03 eV, against a gap of 0.07 eV in r²SCAN with spin–orbit coupling. A narrow gap or an overlap can change much with the method, and these results with it.", "Within 0.3 eV of their bottom, the conduction bands have minima at Γ (one valley).", "The sums count the calculated bands' states within 1.2 eV of the band edges, with BoltzTraP2's limit on the Fermi function's argument (fd._FD_XMAX) set to 60. For the second set, our script finds the mean squared velocity at each energy in bins of 0.005 meV, on up to eight randomly shifted k-meshes.", "BoltzTraP2 interpolated the bands from 728 k-points that symmetry leaves distinct, and misses further points near the edges by about 1 meV. The crystal's lattice planes lie up to 10.2 Å apart, so each k-point near a band edge was put on a line of 16 across the zone, at right angles to those planes. As a check, the sums were repeated with lines of half as many, and with a Fourier series that is smoother from one line to the next, and on a coarser mesh of the interpolated bands, each time with other random shifts. That changes the given tables of Seebeck coefficients and conductivities by 5% or less, with a coefficient's size taken as at least 86 μV/K and at most 500. Any that it changes by over 5%, or doesn't give, is null, as is an axis's coefficient wherever its conductivity is. So is any mass or power factor that rests on one, or itself changes by over 10%, or whose best doping isn't settled.", "The undoped crystal's own electrons and holes change the coefficient by 10 μV/K or more up to 10¹⁸ per cm³ at 600 K and up to 10¹⁹ at 900 K, and the second set's often at heavier doping and lower temperature too. Those values hang on the gap, and on giving electrons and holes the same relaxation time.", "A Seebeck coefficient is also null where the Fermi level would lie over 0.5 eV beyond the gap, which wasn't calculated.", "The highest power factor is sought among the dopings of 10¹⁷ to 10²¹ per cm³ that give the coefficient the carriers' own sign, and leave the Fermi level within 0.5 eV of the gap. At 300, 600 and 900 K it is still rising at one of those limits. At 300 and 600 K its coefficient is under 100 μV/K in size, so the carriers' own conduction of heat would leave a poor thermoelectric.", "The remaining notes are on the crystal's structure and ground state.", "Learned potentials relaxed some other structures of this formula and put them higher, and DFT didn't calculate them, so one may still be lower."]}, "run_times": {"this_property": ["r²SCAN single point, 2 runs (5 atoms): 5 s (100 k-points) and 5 s (338 k-points) on 4 vCPUs (AMD EPYC).", "r²SCAN single point with band energies, 3 runs (5 atoms, 169 k-points): from 4 s (bands at 3 k-points) to 8 s (bands at 88 k-points) on 4 vCPUs (AMD EPYC), summing to 16 s.", "r²SCAN+SOC single point with band energies, 7 runs (5 atoms, 121 k-points): from 14 s (bands at 42 k-points) to 1.7 min (bands at 151 k-points) on 16 vCPUs, summing to 7.2 min.", "r²SCAN+SOC single point with band energies, 2 runs (5 atoms, 121 k-points): 26 s (bands at 8 k-points) and 93 s (bands at 12 k-points) on 4 vCPUs (Intel Xeon).", "Gaussian-process model of a hybrid's correction to the bands, 3 runs: 1 to 2 s each on 4 vCPUs (AMD EPYC), summing to 4 s.", "HSE06+SOC single point with band energies, 2 runs (5 atoms, 49 k-points, light settings): 2.8 min (bands at 12 k-points) and 5.3 min (bands at 18 k-points) on 16 vCPUs (AMD EPYC).", "BoltzTraP2, band interpolation and Boltzmann transport, 4 runs (5 atoms, 5 bands): from 25 s to 53 s (both of those: 728 irreducible k-points) on 4 vCPUs (AMD EPYC), summing to 2.6 min.", "BoltzTraP2, band interpolation and search for valleys (5 atoms, 5 bands, 129 irreducible k-points): 11 s on 4 vCPUs (AMD EPYC).", "Together these used 4.4 vCPU-hours."]}}